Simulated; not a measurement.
{"formula": "LaNi2SnSb", "space_group": "P4/nmm", "property": "band gap", "method": {"name": "HSE06, without phonons or spin–orbit coupling", "program": "dft", "known_error": "In our tests HSE06 closed several narrow gaps, of up to 0.3 eV, and an optical one of 0.75 eV. A zero can also be false where the real crystal has a lower symmetry."}, "caution": "The crystal's structure or ground state is in some doubt; see the notes after the results.", "structure": {"origin_choice": 2, "cell": {"a": 4.531, "c": 9.943}, "sites": [["La", "2c", 0.25, 0.25, 0.2402], ["Ni", "2a", 0.75, 0.25, 0], ["Ni", "2c", 0.25, 0.25, 0.6171], ["Sn", "2c", 0.25, 0.25, 0.8762], ["Sb", "2b", 0.75, 0.25, 0.5]], "relaxed_in": "r²SCAN", "starting_structure": "a calculated one from the Open Quantum Materials Database"}, "values": {"band_gap_eV": 0.0, "band_gap_with_spin_orbit_eV": null}, "ground_state": {"method": "r²SCAN", "program": "dft", "energy_above_hull_meV_per_atom": 109, "band_gap_eV": 0.0, "band_gap_with_spin_orbit_eV": 0.0, "magnetic_order": "none"}, "notes_on_the_results": {"notes": ["HSE06 with spin–orbit coupling wasn't run, since so plain a metal would have no gap with it either.", "The remaining notes are on the crystal's structure and ground state.", "Another structure of this formula, one from OQMD in space group P4/nmm too but with its atoms arranged differently, lies 101 meV per atom below the crystal."]}, "run_times": {"this_property": ["HSE06 single point with band energies (10 atoms, 72 k-points, bands at 6 k-points): 40 s on 16 vCPUs (Intel Xeon)."]}}